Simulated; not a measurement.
{"formula": "LaYPd3", "space_group": "Cmcm", "property": "relaxed structure and formation energy", "method": {"name": "r²SCAN", "program": "dft", "known_error": "On alloys and other crystals with few anions or none in our tests, it missed measured formation enthalpies by 0.05 eV per atom and volumes by 1.5% on average. Its competing phases and elements may have used any of our builds. Put on one zero, their energies agreed within 0.13 meV per atom in nine of ten, but about one magnetic run in fifty ended in another state."}, "notes": ["A learned potential took the relaxation's first steps, and DFT finished it. No distortion of lower symmetry was looked for, except any that an order of spins or orbitals brings, so the crystal may be unstable against one.", "The hull is built from a list of measured and predicted phases of these elements, in the same method. Most of those were relaxed by a learned potential and then loosely by DFT, which in a few left the potential's cell as it was.", "In our tests the cohesive energies of 22 transition metals missed by 0.4 eV per atom on average, and a compound carries its elements' errors in proportion.", "The states at the Fermi level are averaged over about 0.1 eV.", "A label such as Pd1 counts that element's sites, in the structure's order.", "The formation energy is relative to double hcp La, hcp Y (ferromagnetic in r²SCAN, unlike the real metal; the moments lower that metal by about 40 meV per Y atom) and fcc Pd (ferromagnetic in r²SCAN, unlike the real metal; the moments lower that metal by about 10 meV per Pd atom).", "Our list of phases has no other structure of this formula, so none was compared."], "values": {"formation_energy_eV_per_atom": -0.851, "energy_above_hull_meV_per_atom": 54, "cohesive_energy_eV_per_atom": 4.92, "band_gap_eV": 0.0, "states_at_fermi_level_per_eV_per_atom": 0.56, "unenhanced_sommerfeld_coefficient_mJ_per_K2_per_mol_of_atoms": 1.32, "density_g_per_cm3": 8.05, "volume_Å3_per_atom": 22.58, "magnetic_order": "none", "dimensions_of_bonding": 3, "is_polar": false, "nearest_neighbours_Å": {"Pd–Pd": 2.64, "Y–Pd": 2.91, "La–Pd": 3.13}, "neighbours": {"La": "12 Pd at 3.13 to 3.66 Å and 2 La at 3.86 Å", "Y": "7 Pd (3 at 2.91 and 4 at 2.93 Å)", "Pd1": "3 Pd (1 at 2.64 and 2 at 2.72 Å), 2 Y at 2.91 Å and 4 La at 3.22 Å", "Pd2": "3 Pd (1 at 2.64 and 2 at 2.66 Å) and 6 La (4 at 3.13 and 2 at 3.39 Å)", "Pd3": "2 Pd at 2.72 Å, 5 Y (1 at 2.91 and 4 at 2.93 Å) and 2 La at 3.66 Å"}, "shortest_distances_of_other_pairs_Å": {"Y–Y": 3.76}, "lowest_mixture_of_other_formulas": [{"formula": "La3Pd5", "space_group": "Fdd2", "share_of_atoms": 0.533, "formation_energy_eV_per_atom": -0.879, "structure_is_by_analogy": true}, {"formula": "Y3Pd4", "space_group": "R-3", "share_of_atoms": 0.467, "formation_energy_eV_per_atom": -0.933, "structure_is_from": "the Materials Project"}], "energy_above_that_mixture_meV_per_atom": 54}, "structure": {"cell": {"a": 3.862, "b": 27.249, "c": 4.29}, "sites": [["La", "4c", 0, 0.0733, 0.25], ["Y", "4c", 0, 0.7941, 0.25], ["Pd", "4c", 0, 0.3741, 0.25], ["Pd", "4c", 0, 0.4711, 0.25], ["Pd", "4c", 0, 0.6872, 0.25]], "relaxed_in": "r²SCAN", "before_relaxation": {"source": "a calculated one from the Alexandria database", "space_group": "Cmcm", "cell": {"a": 3.86, "b": 27.335, "c": 4.348}, "sites": [["La", "4c", 0, 0.0733, 0.25], ["Y", "4c", 0, 0.7938, 0.25], ["Pd", "4c", 0, 0.3743, 0.25], ["Pd", "4c", 0, 0.4714, 0.25], ["Pd", "4c", 0, 0.687, 0.25]]}}, "notes_on_the_results": {"notes": ["No lower state came from starting with parallel spins."]}, "run_times": {"relaxation_and_ground_state": ["The learned potential PET-MAD, first guess at the structure, which DFT may not use (10 atoms): 10 s on 4 vCPUs (AMD EPYC).", "r²SCAN single point, 4 runs (10 atoms): from 13 s (160 k-points, light settings) to 23 s (60 k-points, spin-polarised) on 4 vCPUs, summing to 76 s.", "r²SCAN single point (10 atoms, 560 k-points): 11 s on 16 vCPUs (AMD EPYC).", "r²SCAN relaxation, 2 runs (10 atoms): 14 s (200 k-points, 6 steps) and 19 s (560 k-points, 5 steps) on 16 vCPUs (AMD EPYC).", "r²SCAN single point with band energies (10 atoms, 200 k-points, bands at 179 k-points): 14 s on 16 vCPUs (AMD EPYC).", "Together these used 21 vCPU-minutes."]}}